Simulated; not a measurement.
{"material": "amorphous SiO₂/largely crystalline HfO₂ with an oxide layer of 75% Zr and 25% B", "family": "dipole layers between amorphous silica and largely crystalline hafnia", "design": {"dopant": "B", "codopant": "Zr", "share": 75}, "added_cations_1e14_per_cm2": {"B": 1.81, "Zr": 5.44}, "method": "Learned potentials made this structure. NEP89 quenched the two films, and PET-MAD relaxed them, and then, with every mass set to 25 u, melted the middle of the stack at 5000 K, held it at 3200 K for 4.5 ps, cooled it to 1400 K in 9 ps and then to 100 K, and relaxed it. r²SCAN at 500 eV (PAW, Γ point, dipole correction) then relaxed it for up to 12 steps, towards 0.12 eV/Å. Atoms tagged 0 stayed where the potentials put them, and those tagged 2 moved as one body. The undoped stacks' and crystalline oxides' values were calculated beforehand in the DFT code, with the same PAW files. A threshold shift is the vacuum step of a blank, which is the same stack with a layer of HfO₂, less this stack's.", "check_against_measurements": "This method missed its check: for six elements, differences between mean shifts were 0.32 V off, where 0.25 was allowed and predicting no change gives 0.44. That supports a large change's direction, and not its size. The other quantities are unchecked. No measured shift was compared for B. No measured shift was compared for Zr.", "limits": "There is no silicon channel, gate metal or fixed charge, and the layer was put at the interface by hand. The potentials have no explicit long-range electrostatics. PET-MAD's energies favour large dipoles more than r²SCAN's do, so it probably exaggerates differences between layers. The slab's free faces can set its gap. The melt's height is fixed by an assumed volume for each oxide, which the added thickness mostly repeats.", "note": "This is one small glass. Its step scatters from glass to glass by 0.6 to 1.2 V, depending on the layer, so only the mean of many is a prediction. A state's shares are as the DFT code divides it among the atoms, and another division would give other shares.", "zero_of_the_shifts": "The blank only adds HfO₂ to HfO₂, which should shift nothing, yet its vacuum step lies 0.26 ± 0.05 V from that of the stack with no layer, for an unknown cause. So the zero of these shifts is unsure by about that much, and those from the blank were mostly more negative than the measured ones. This layer's mean shift is negative from the blank and positive from the stack with no layer, so the calculation doesn't show which way it moves a threshold.", "threshold_shift_of_all_cells_V": {"mean": -0.106, "standard_error": 0.074, "cells": 128, "mean_from_the_stack_with_no_layer": 0.158}, "r2SCAN": {"vacuum_step_hafnia_less_silica_eV": -1.987, "slab_gap_eV": 4.26, "highest_filled_state_shares": {"O": 0.96, "Si": 0.03, "Hf": 0.0, "Zr": 0.01, "B": 0.0}, "lowest_empty_state_shares": {"O": 0.39, "Si": 0.0, "Hf": 0.6, "Zr": 0.0, "B": 0.0}, "threshold_shift_V": 0.369, "largest_force_left_eV_per_angstrom": 0.085, "dopants": {"B": {"effective_coordination_number": 2.98, "oxygen_bond_angstrom": 1.37, "share_of_its_oxygens_on_Si": 0.33, "share_of_its_oxygens_on_Hf": 0.5}, "Zr": {"effective_coordination_number": 5.17, "oxygen_bond_angstrom": 2.075, "share_of_its_oxygens_on_Si": 0.38, "share_of_its_oxygens_on_Hf": 0.69}}, "Si_O_Si_bridges": 41, "oxygens_on_one_Si": 14, "O_O_bonds": 0}, "structure_from_the_learned_potentials": {"cell_angstrom": [10.5, 10.5, 29.0], "elements": "O O O O O O Si Si O Si Si O Si Si O O O Si O O O O O Si O Si O O O O O O Si O O Si Si Si O Si O O O O Si O O O Si O O Si Si Si O Si O O O Si O Si O O O Si O O O Si O O O Hf O Hf O O Hf O O O O O Hf Hf O O O O O O Hf O Hf O O O O Hf O O O O O O Hf Hf Hf Hf O O Hf O O O Hf Hf O O O Hf O O O Hf Hf Hf O Hf O O O Hf Hf O O Hf O O O O O Hf O Zr B O B O O O Zr O O Zr O O Zr O Zr O Zr O O O O", "tags": "01001011010111000000111110000110010111011001010100001110001000111111111121122112221212221211211211112221111212112222212221212222212112111211211111111111111111111111111", "positions_angstrom": [[6.141, 8.973, 7.313], [8.923, 4.289, 15.03], [9.391, 1.949, 9.072], [10.166, 5.298, 6.266], [2.376, 2.612, 10.525], [6.963, 2.756, 8.425], [8.361, 3.188, 9.15], [2.171, 1.836, 11.935], [1.742, 6.793, 5.494], [4.448, 8.835, 10.541], [8.683, 5.002, 6.873], [8.887, 0.502, 11.171], [8.34, 3.486, 13.764], [3.285, 8.591, 13.301], [5.403, 3.307, 6.467], [3.148, 7.397, 7.671], [1.824, 9.548, 7.996], [3.17, 6.574, 6.267], [3.683, 3.306, 8.445], [4.172, 9.455, 9.062], [6.064, 6.249, 15.666], [9.369, 2.527, 12.972], [9.2, 6.129, 10.933], [3.807, 3.175, 10.034], [4.841, 7.296, 10.242], [0.199, 6.823, 6.017], [8.494, 9.266, 6.589], [4.538, 7.1, 5.538], [6.724, 8.22, 5.017], [3.463, 0.859, 12.167], [4.945, 2.079, 10.437], [7.877, 6.436, 6.651], [0.592, 8.653, 8.583], [0.78, 7.063, 14.682], [10.077, 9.801, 9.066], [9.038, 0.419, 9.564], [0.014, 7.02, 11.298], [5.353, 4.768, 15.87], [7.638, 0.006, 8.827], [8.017, 5.082, 11.278], [3.897, 4.371, 16.649], [3.407, 5.007, 6.518], [8.854, 4.558, 8.446], [0.706, 7.665, 9.936], [5.357, 8.448, 5.956], [7.822, 4.732, 12.844], [4.016, 9.436, 6.298], [5.487, 9.964, 11.122], [8.147, 7.855, 5.807], [7.968, 3.675, 6.187], [6.979, 1.038, 6.479], [7.304, 10.127, 7.3], [4.984, 0.936, 11.588], [5.243, 5.762, 9.949], [4.719, 8.757, 14.05], [4.506, 4.257, 7.434], [0.11, 7.644, 7.419], [5.345, 5.358, 8.347], [8.422, 5.309, 18.274], [3.329, 9.028, 7.746], [9.567, 7.525, 5.039], [6.842, 2.643, 6.815], [8.216, 3.586, 10.682], [9.486, 0.016, 13.717], [3.279, 8.812, 11.67], [9.727, 1.011, 12.481], [4.216, 4.663, 10.591], [0.788, 1.033, 11.997], [6.684, 5.673, 10.629], [1.656, 6.171, 13.589], [10.141, 8.15, 12.382], [5.186, 4.62, 18.862], [10.392, 3.601, 23.981], [1.967, 10.37, 15.986], [10.426, 7.951, 20.058], [10.39, 10.291, 22.456], [5.141, 9.173, 22.168], [7.029, 5.303, 20.312], [5.189, 1.4, 19.848], [5.14, 6.451, 21.969], [5.141, 3.921, 22.159], [6.889, 3.602, 23.978], [6.634, 4.117, 16.681], [8.64, 9.176, 22.163], [5.283, 6.481, 19.779], [6.891, 5.04, 22.449], [10.393, 6.407, 23.921], [10.388, 1.158, 23.932], [4.923, 4.226, 14.417], [1.64, 9.171, 22.164], [1.323, 2.88, 18.732], [4.948, 9.874, 18.91], [1.64, 7.699, 23.553], [3.275, 10.357, 20.323], [3.331, 3.842, 18.693], [8.642, 3.926, 22.167], [1.873, 5.289, 18.273], [3.446, 2.53, 20.291], [7.177, 2.543, 14.412], [6.956, 9.094, 18.566], [5.148, 1.2, 21.972], [8.641, 6.454, 21.966], [3.388, 8.847, 23.983], [8.62, 7.882, 18.133], [1.516, 0.033, 18.141], [0.139, 9.401, 16.208], [1.689, 6.363, 16.452], [1.641, 2.452, 23.557], [8.639, 6.738, 19.853], [5.14, 7.7, 23.555], [2.218, 1.772, 15.714], [3.545, 8.023, 19.772], [10.393, 5.038, 22.449], [3.391, 6.405, 23.925], [1.645, 6.448, 21.967], [10.389, 8.848, 23.98], [3.391, 10.285, 22.455], [8.439, 1.241, 19.848], [6.89, 6.408, 23.924], [6.891, 8.849, 23.981], [8.642, 1.206, 21.972], [1.755, 1.232, 19.766], [1.643, 3.919, 22.163], [6.939, 7.809, 20.193], [3.392, 3.599, 23.98], [3.392, 5.037, 22.45], [8.64, 7.704, 23.551], [5.142, 2.454, 23.554], [3.393, 1.157, 23.924], [7.049, 3.805, 18.698], [1.637, 1.199, 21.974], [3.418, 7.193, 16.259], [2.304, 2.972, 13.051], [6.891, 10.292, 22.456], [10.393, 4.309, 18.418], [6.879, 10.478, 20.323], [4.036, 1.898, 18.051], [8.641, 2.453, 23.558], [2.132, 9.434, 14.143], [6.797, 2.596, 20.347], [6.895, 1.159, 23.932], [3.328, 5.452, 20.278], [10.445, 5.352, 20.149], [1.691, 6.796, 19.794], [6.399, 9.649, 16.623], [9.924, 8.659, 14.321], [3.902, 9.331, 19.598], [8.638, 10.369, 18.393], [6.059, 1.925, 13.981], [3.017, 6.976, 13.36], [0.948, 5.933, 12.16], [6.533, 1.616, 18.165], [3.155, 3.273, 14.754], [3.821, 9.883, 16.456], [1.287, 7.691, 17.967], [5.105, 8.108, 15.923], [8.542, 7.464, 15.113], [5.024, 1.675, 14.893], [5.212, 0.841, 16.723], [10.334, 5.43, 16.771], [8.3, 5.796, 16.12], [6.004, 1.474, 12.713], [10.358, 9.237, 18.329], [10.403, 0.396, 20.234], [1.971, 4.988, 14.701], [9.007, 2.866, 18.78], [5.681, 7.45, 18.049]]}, "structure_after_r2SCAN": {"cell_angstrom": [10.5, 10.5, 29.0], "elements": "O O O O O O Si Si O Si Si O Si Si O O O Si O O O O O Si O Si O O O O O O Si O O Si Si Si O Si O O O O Si O O O Si O O Si Si Si O Si O O O Si O Si O O O Si O O O Si O O O Hf O Hf O O Hf O O O O O Hf Hf O O O O O O Hf O Hf O O O O Hf O O O O O O Hf Hf Hf Hf O O Hf O O O Hf Hf O O O Hf O O O Hf Hf Hf O Hf O O O Hf Hf O O Hf O O O O O Hf O Zr B O B O O O Zr O O Zr O O Zr O Zr O Zr O O O O", "tags": "01001011010111000000111110000110010111011001010100001110001000111111111121122112221212221211211211112221111212112222212221212222212112111211211111111111111111111111111", "positions_angstrom": [[6.141, 8.973, 7.313], [9.104, 4.336, 14.969], [9.391, 1.949, 9.072], [10.166, 5.298, 6.266], [2.454, 2.625, 10.548], [6.963, 2.756, 8.425], [8.362, 3.188, 9.144], [2.26, 1.86, 11.957], [1.742, 6.793, 5.494], [4.492, 8.848, 10.526], [8.683, 5.002, 6.873], [8.95, 0.519, 11.172], [8.474, 3.532, 13.722], [3.411, 8.669, 13.288], [5.403, 3.307, 6.467], [3.148, 7.397, 7.671], [1.824, 9.548, 7.996], [3.17, 6.574, 6.267], [3.683, 3.306, 8.445], [4.172, 9.455, 9.062], [6.214, 6.358, 15.569], [9.497, 2.583, 12.91], [9.307, 6.094, 10.936], [3.878, 3.172, 10.026], [4.859, 7.299, 10.251], [0.199, 6.823, 6.017], [8.494, 9.266, 6.589], [4.538, 7.1, 5.538], [6.724, 8.22, 5.017], [3.579, 0.922, 12.213], [5.013, 2.062, 10.394], [7.877, 6.436, 6.651], [0.592, 8.653, 8.583], [0.936, 7.144, 14.646], [10.077, 9.801, 9.066], [9.044, 0.421, 9.558], [0.091, 7.029, 11.29], [5.533, 4.873, 15.778], [7.638, 0.006, 8.827], [8.072, 5.101, 11.255], [4.103, 4.459, 16.588], [3.407, 5.007, 6.518], [8.854, 4.558, 8.446], [0.753, 7.679, 9.928], [5.357, 8.448, 5.956], [7.892, 4.768, 12.828], [4.016, 9.436, 6.298], [5.553, 9.967, 11.099], [8.147, 7.855, 5.807], [7.968, 3.675, 6.187], [6.979, 1.038, 6.479], [7.304, 10.127, 7.3], [5.08, 0.948, 11.568], [5.3, 5.774, 9.947], [4.857, 8.857, 14.007], [4.506, 4.257, 7.434], [0.11, 7.644, 7.419], [5.345, 5.358, 8.347], [8.618, 5.436, 18.217], [3.329, 9.028, 7.746], [9.567, 7.525, 5.039], [6.842, 2.643, 6.815], [8.196, 3.592, 10.674], [9.58, 0.081, 13.711], [3.334, 8.883, 11.663], [9.824, 1.049, 12.452], [4.323, 4.639, 10.611], [0.891, 1.031, 11.996], [6.766, 5.748, 10.596], [1.805, 6.245, 13.557], [10.2, 8.157, 12.373], [5.393, 4.76, 18.808], [10.616, 3.754, 23.928], [2.148, 10.465, 15.963], [10.64, 8.084, 20.018], [10.614, 10.444, 22.402], [5.364, 9.326, 22.115], [7.243, 5.435, 20.261], [5.401, 1.532, 19.801], [5.364, 6.604, 21.916], [5.365, 4.074, 22.106], [7.112, 3.755, 23.925], [6.828, 4.259, 16.608], [8.864, 9.329, 22.109], [5.496, 6.618, 19.717], [7.114, 5.193, 22.396], [10.617, 6.56, 23.867], [10.612, 1.311, 23.879], [5.098, 4.301, 14.337], [1.863, 9.324, 22.11], [1.526, 3.012, 18.706], [5.173, 9.999, 18.854], [1.863, 7.852, 23.499], [3.504, 10.49, 20.268], [3.542, 3.968, 18.649], [8.865, 4.079, 22.113], [2.077, 5.408, 18.212], [3.665, 2.678, 20.259], [7.32, 2.578, 14.369], [7.18, 9.229, 18.503], [5.372, 1.353, 21.918], [8.864, 6.606, 21.913], [3.611, 9.0, 23.93], [8.84, 8.022, 18.104], [1.73, 0.143, 18.101], [0.311, 9.515, 16.18], [1.884, 6.471, 16.402], [1.864, 2.605, 23.504], [8.846, 6.868, 19.799], [5.364, 7.853, 23.502], [2.43, 1.861, 15.712], [3.757, 8.159, 19.698], [10.616, 5.191, 22.396], [3.615, 6.557, 23.871], [1.869, 6.601, 21.913], [10.612, 9.001, 23.926], [3.614, 10.438, 22.401], [8.665, 1.375, 19.797], [7.113, 6.561, 23.87], [7.114, 9.002, 23.928], [8.865, 1.359, 21.918], [1.98, 1.362, 19.703], [1.866, 4.072, 22.109], [7.146, 7.948, 20.138], [3.615, 3.752, 23.926], [3.615, 5.19, 22.396], [8.863, 7.856, 23.498], [5.366, 2.607, 23.5], [3.617, 1.31, 23.871], [7.244, 3.926, 18.64], [1.86, 1.352, 21.921], [3.601, 7.324, 16.216], [2.353, 3.011, 13.065], [7.114, 10.444, 22.403], [10.596, 4.428, 18.364], [7.103, 10.619, 20.265], [4.21, 2.005, 18.036], [8.865, 2.606, 23.505], [2.27, 9.512, 14.134], [7.008, 2.728, 20.291], [7.119, 1.312, 23.878], [3.533, 5.589, 20.224], [10.652, 5.483, 20.088], [1.894, 6.922, 19.732], [6.584, 9.791, 16.577], [10.067, 8.736, 14.298], [4.121, 9.463, 19.534], [8.843, 10.518, 18.331], [6.199, 1.972, 13.921], [3.166, 7.054, 13.347], [1.094, 5.998, 12.135], [6.706, 1.784, 18.098], [3.327, 3.351, 14.695], [4.004, 9.989, 16.43], [1.476, 7.801, 17.914], [5.298, 8.217, 15.874], [8.701, 7.564, 15.133], [5.157, 1.761, 14.833], [5.377, 0.958, 16.678], [10.52, 5.53, 16.712], [8.486, 5.845, 16.06], [6.139, 1.494, 12.661], [10.556, 9.361, 18.281], [10.623, 0.539, 20.183], [2.153, 5.075, 14.668], [9.208, 3.009, 18.753], [5.913, 7.562, 17.983]]}, "run_times": ["melt and quench of 2 cells with the learned potential PET-MAD, 64 runs (167 atoms): 2,121 to 6,222 s each on 4 vCPUs (AMD EPYC, Intel Xeon).", "r²SCAN relaxation, 128 runs (167 atoms): 126 to 1,137 s each on 16 vCPUs (AMD EPYC, Intel Xeon).", "HSE06 single point, 4 runs (167 atoms): 639 to 1,405 s each on 16 vCPUs (AMD EPYC, Intel Xeon)."]}